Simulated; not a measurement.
{"formula": "Sc2S3", "space_group": "Fddd", "property": "point defect", "of": {"defect": "interstitial Li"}, "method": {"name": "r²SCAN supercell at one k-point, searched from several starting structures in PBEsol, corrected for its size, and set against HSE06's band edges", "program": "VASP 6.6.1, with our DFT code for the band edges and the permittivity, and pydefect 0.10.1 for the correction", "known_error": "This sort of defect wasn't checked systematically, but donors' levels deeper than 0.1 eV were 0.4 eV from measured ones on average, and anion vacancies' 0.6 eV; formation energies were 0.5 eV off for Schottky and Frenkel pairs, nearly all in halides, and a like calculation of neutral oxygen vacancies was 0.8 eV off."}, "notes": ["Charges from +1 to −1 were calculated, in a supercell of 60 atoms whose images lie 10.4 Å apart. There, at one mean-value k-point, away from Γ, VASP relaxed eight defect structures with PBEsol, and then, with r²SCAN, the best at each charge that the defect held. A relaxation stops, often at its first step in the second functional, once it is predicted to gain under 4 meV more in the first or 8 meV in the second, and that gain is counted. One that runs out of steps may have up to 50 meV left. The size correction (after Kumagai and Oba) uses a static permittivity of 19 to 20 by axis.", "Only its likeliest places were calculated, so a lower one may have been missed. Only the nearest neighbours are listed, so longer bonds may be left out.", "The remaining notes are on the crystal's structure and ground state.", "The gap in r²SCAN is typically 20 to 30% too narrow, by our tests."], "values": {"host_band_gap_eV": 1.99, "stable_charges": [1, 0], "transition_levels": [{"charges": "+1/0", "above_valence_band_eV": 1.97, "below_conduction_band_eV": 0.02, "kind": "shallow donor"}], "formation_energy_with_fermi_level_at_valence_band_top_eV": {"+1": -1.96, "0": 0.01}, "formation_energy_with_fermi_level_in_mid_gap_eV": -0.96, "growth_for_these_energies": {"favours_the_defect": "most", "chemical_potentials_from_elements_at_0_K_eV": {"Li": -1.64}, "in_equilibrium_with": ["solid Sc₃S₄ (structure by analogy)", "solid LiScS₂ from the Materials Project"]}}, "structure": {"origin_choice": 2, "cell": {"a": 7.414, "b": 10.418, "c": 22.121}, "sites": [["Sc", "16g", 0.125, 0.125, 0.0414], ["Sc", "16g", 0.125, 0.125, 0.3775], ["S", "16e", 0.3654, 0.125, 0.125], ["S", "32h", 0.1166, 0.3702, 0.2056]], "relaxed_in": "r²SCAN", "starting_structure": "a calculated one from the Materials Project"}, "ground_state": {"method": "r²SCAN", "program": "our DFT code", "energy_above_hull_meV_per_atom": 0, "magnetic_order": "none"}, "notes_on_the_results": {"notes": ["Aligned by the mean electrostatic potential, HSE06's valence-band top lies 0.31 eV below r²SCAN's, and its conduction-band bottom 0.29 eV above r²SCAN's, whose gap is 1.39 eV with the supercell's settings. Unless it is said below, a deep level stays put while those edges move, so its depth changes by that edge's shift.", "The level (+1/0) is shallow: no deeper state of its electron was found by a search that began in PBEsol, and a hydrogen-like model with a calculated band mass of 0.57 free-electron masses binds it by roughly 0.02 eV.", "At a charge of +1, it has 6 S at 2.61 to 2.68 Å.", "From its element at 0 K, whatever else that would form, it costs 1.64 eV less.", "With the Fermi level less than 1.96 eV above the valence-band top its energy is below zero, so it would form until it had pushed the Fermi level back."]}, "run_times": {"this_property": ["Our DFT code, r²SCAN single point (20 atoms, 24 k-points): 10 s on 4 vCPUs (AMD EPYC).", "Our DFT code, HSE06 single point (20 atoms, 48 k-points): 1.7 min on 32 vCPUs (AMD EPYC).", "Our DFT code, r²SCAN single point with band energies (20 atoms, 63 k-points, bands at 4 k-points): 13 s on 4 vCPUs (AMD EPYC).", "Our DFT code, r²SCAN DFPT Γ-point phonons, permittivity and Born charges with their ground state (20 atoms, 48 k-points, further k-points of its own for the field's response): 70 s on 16 vCPUs (AMD EPYC).", "pydefect, finite-size charge corrections, 8 runs: 2 s each on 4 vCPUs (AMD EPYC), summing to 16 s.", "Its runs, timed or not, include those on the perfect crystal, and any on an element, but not those behind its hull of competing phases."]}}